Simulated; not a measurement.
{"formula": "Zr2ON2", "space_group": "P1", "property": "Bader charges", "method": {"name": "r²SCAN, with Bader's analysis of the density", "program": "our DFT code", "known_error": "In our tests on over 100 crystals, our DFT code's and VASP's mean charges of an element differed by 0.01 e in the median, and by about 0.3 e at most, in perchlorates, where our DFT code's match a calculation with all the electrons."}, "notes": ["Sites are numbered by element in the order of the structure's list, and are given only where an element's atoms differ by 0.05 e or more.", "A Bader charge is not an oxidation state: in a salt it's usually smaller, and in an alloy it also counts how the atoms share the space.", "Our own script averages the atoms' charges, and gives any maximum of the density on a bond between two like atoms of a non-metal or metalloid to those atoms.", "The remaining notes are on the crystal's structure and ground state.", "The gap in r²SCAN is typically 20 to 30% too narrow, by our tests."], "values": {"mean_charges_e": {"Zr": 2.46, "O": -1.41, "N": -1.76}, "charges_of_unlike_sites_e": {"Zr1": 2.47, "Zr2": 2.46, "Zr3": 2.45, "Zr4": 2.47, "Zr5": 2.5, "Zr6": 2.44, "Zr7": 2.46, "Zr8": 2.43, "Zr9": 2.49, "Zr10": 2.45, "Zr11": 2.44, "Zr12": 2.43, "Zr13": 2.44, "Zr14": 2.48, "Zr15": 2.48, "Zr16": 2.49}, "mean_basin_volumes_Å3": {"Zr": 10.9, "O": 13.4, "N": 15.0}}, "structure": {"cell": {"a": 8.774, "b": 8.785, "c": 8.788, "alpha": 109.33, "beta": 109.42, "gamma": 109.57}, "sites": [["Zr", "1a", 0, 0, 0], ["Zr", "1a", 0.0009, 0.4996, 0.4982], ["Zr", "1a", 0.0325, 0.7921, 0.2606], ["Zr", "1a", 0.2162, 0.76, 0.9713], ["Zr", "1a", 0.2452, 0.0415, 0.788], ["Zr", "1a", 0.2608, 0.5471, 0.3044], ["Zr", "1a", 0.2993, 0.2659, 0.5469], ["Zr", "1a", 0.4742, 0.7239, 0.7616], ["Zr", "1a", 0.4998, 0.0092, 0.5067], ["Zr", "1a", 0.512, 0.5285, 0.0211], ["Zr", "1a", 0.5283, 0.2897, 0.2566], ["Zr", "1a", 0.7173, 0.7691, 0.475], ["Zr", "1a", 0.7475, 0.977, 0.2198], ["Zr", "1a", 0.7566, 0.4806, 0.7247], ["Zr", "1a", 0.7872, 0.2608, 0.0491], ["Zr", "1a", 0.9647, 0.2255, 0.7516], ["O", "1a", 0.0393, 0.0607, 0.2806], ["O", "1a", 0.0423, 0.2836, 0.036], ["O", "1a", 0.2314, 0.2816, 0.7739], ["O", "1a", 0.2388, 0.7825, 0.7346], ["O", "1a", 0.2801, 0.7779, 0.2372], ["O", "1a", 0.5365, 0.2708, 0.9872], ["O", "1a", 0.729, 0.249, 0.7816], ["O", "1a", 0.7798, 0.5627, 0.5269], ["N", "1a", 0.014, 0.4763, 0.7462], ["N", "1a", 0.2266, 0.4616, 0.4955], ["N", "1a", 0.2618, 0.9985, 0.5411], ["N", "1a", 0.2769, 0.0429, 0.0489], ["N", "1a", 0.4545, 0.4933, 0.2327], ["N", "1a", 0.4671, 0.7499, 0.0211], ["N", "1a", 0.4954, 0.2425, 0.4667], ["N", "1a", 0.5096, 0.7846, 0.5502], ["N", "1a", 0.5469, 0.5211, 0.783], ["N", "1a", 0.7339, 0.9814, 0.9652], ["N", "1a", 0.7437, 0.0292, 0.4793], ["N", "1a", 0.7612, 0.2437, 0.2797], ["N", "1a", 0.7753, 0.7426, 0.2476], ["N", "1a", 0.9587, 0.7411, 0.9785], ["N", "1a", 0.9716, 0.966, 0.7366], ["N", "1a", 0.9947, 0.5443, 0.2676]], "relaxed_in": "r²SCAN", "starting_structure": "a calculated one from the Materials Project"}, "ground_state": {"method": "r²SCAN", "program": "our DFT code", "energy_above_hull_meV_per_atom": 0, "magnetic_order": "none"}, "run_times": {"this_property": ["Our DFT code, r²SCAN single point with Bader charges (40 atoms, 96 k-points): 91 s on 16 vCPUs (Intel Xeon)."]}}